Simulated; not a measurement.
{"formula": "C11H13NO3S", "space_group": "P-1", "property": "relaxed structure and formation energy", "method": {"name": "r²SCAN+rVV10", "program": "dft", "known_error": "On molecular and organic crystals with hydrogen in our tests, none with a Hubbard U, it put 14 formation energies 0.1 eV per atom below their measured enthalpies, and made volumes 5% too small, on average. Its competing phases and elements may have used any of our builds. Put on one zero, their energies agreed within 0.13 meV per atom in nine of ten, but about one magnetic run in fifty ended in another state."}, "notes": ["The hull is built from a list of measured and predicted phases of these elements, in the same method. Most of those were relaxed by a learned potential and then loosely by DFT, which in a few left the potential's cell as it was.", "The formation energy leaves out zero-point energy, which matters with so much hydrogen, and in our tests those of compounds rich in N–H bonds lay 0.06 to 0.19 eV per atom below their measured enthalpies.", "The cohesive energy is relative to free atoms, and not to free molecules.", "An organic compound can lie far above the hull and still keep, since its bonds change only over high barriers.", "The groups are judged by their atoms' distances, and leave out bonds to metals.", "A label such as C1 counts that element's sites, in the structure's order.", "The formation energy is relative to graphite, H₂ molecules, O₂ molecules, N₂ molecules and orthorhombic S₈.", "Our list of phases has no other structure of this formula, so none was compared.", "In a crystal of molecules, the gap in r²SCAN+rVV10 was typically 35 to 45% narrower than by G₀W₀ in our tests."], "structure": {"cell": {"a": 6.579, "b": 7.368, "c": 11.702, "alpha": 85.15, "beta": 80.24, "gamma": 76.38}, "sites": [["C", "2i", 0.008, 0.4724, 0.3312], ["C", "2i", 0.0946, 0.5866, 0.8474], ["C", "2i", 0.091, 0.0441, 0.7661], ["C", "2i", 0.1023, 0.2946, 0.123], ["C", "2i", 0.1416, 0.4966, 0.743], ["C", "2i", 0.188, 0.794, 0.0995], ["C", "2i", 0.2039, 0.3491, 0.3033], ["C", "2i", 0.2511, 0.2607, 0.1984], ["C", "2i", 0.303, 0.8708, 0.596], ["C", "2i", 0.3542, 0.3137, 0.3898], ["C", "2i", 0.4218, 0.7152, 0.0941], ["H", "2i", 0.0271, 0.4547, 0.5886], ["H", "2i", 0.0029, 0.0275, 0.6081], ["H", "2i", 0.103, 0.6871, 0.0898], ["H", "2i", 0.1406, 0.2263, 0.0409], ["H", "2i", 0.1531, 0.9071, 0.0343], ["H", "2i", 0.2106, 0.5627, 0.9058], ["H", "2i", 0.2933, 0.4008, 0.7197], ["H", "2i", 0.2926, 0.2407, 0.4687], ["H", "2i", 0.4032, 0.165, 0.1766], ["H", "2i", 0.3851, 0.4435, 0.4148], ["H", "2i", 0.4507, 0.5996, 0.1583], ["H", "2i", 0.4882, 0.6629, 0.0081], ["H", "2i", 0.5035, 0.8213, 0.1102], ["O", "2i", 0.112, 0.8668, 0.2138], ["O", "2i", 0.2167, 0.0222, 0.833], ["O", "2i", 0.4497, 0.8031, 0.6611], ["N", "2i", 0.1286, 0.9846, 0.6527], ["S", "2i", 0.3171, 0.8272, 0.4569]], "relaxed_in": "r²SCAN+rVV10", "before_relaxation": {"source": "a measured one from the Crystallography Open Database", "space_group": "P-1", "cell": {"a": 6.608, "b": 7.963, "c": 12.369, "alpha": 87.45, "beta": 80.73, "gamma": 77.32}, "sites": [["C", "2i", 0.02, 0.4802, 0.3346], ["C", "2i", 0.086, 0.568, 0.8386], ["C", "2i", 0.0952, 0.028, 0.7635], ["C", "2i", 0.1039, 0.312, 0.1328], ["C", "2i", 0.1272, 0.4839, 0.7384], ["C", "2i", 0.1791, 0.8185, 0.1022], ["C", "2i", 0.2095, 0.3556, 0.3081], ["C", "2i", 0.25, 0.2728, 0.2063], ["C", "2i", 0.3012, 0.8672, 0.5946], ["C", "2i", 0.3573, 0.3143, 0.3938], ["C", "2i", 0.4076, 0.7296, 0.0957], ["H", "2i", 0.0073, 0.4615, 0.5993], ["H", "2i", 0.024, 0.016, 0.6238], ["H", "2i", 0.097, 0.7379, 0.0865], ["H", "2i", 0.1332, 0.2582, 0.0651], ["H", "2i", 0.1634, 0.9125, 0.0494], ["H", "2i", 0.184, 0.5446, 0.8865], ["H", "2i", 0.2525, 0.4038, 0.7198], ["H", "2i", 0.292, 0.2591, 0.4573], ["H", "2i", 0.3741, 0.1915, 0.1875], ["H", "2i", 0.3882, 0.4193, 0.4172], ["H", "2i", 0.4209, 0.6377, 0.1488], ["H", "2i", 0.4598, 0.6837, 0.0237], ["H", "2i", 0.4872, 0.8109, 0.1107], ["O", "2i", 0.1076, 0.8845, 0.2145], ["O", "2i", 0.221, 0.0008, 0.8274], ["O", "2i", 0.4485, 0.8014, 0.6569], ["N", "2i", 0.1299, 0.9765, 0.6525], ["S", "2i", 0.3133, 0.8264, 0.4609]]}}, "values": {"formation_energy_eV_per_atom": -0.252, "energy_above_hull_meV_per_atom": 185, "cohesive_energy_eV_per_atom": 4.79, "band_gap_eV": 3.7, "gap_is_direct": false, "least_direct_gap_eV": 3.73, "density_g_per_cm3": 1.46, "volume_Å3_per_atom": 9.36, "magnetic_order": "none", "covalent_groups_of_non_metals_per_formula_unit": {"C11H13NO3S": 1}, "dimensions_of_bonding": 0, "is_polar": false, "nearest_neighbours_Å": {"H–N": 1.03, "C–H": 1.08, "C–O": 1.21, "C–C": 1.39, "C–S": 1.67}, "neighbours": {"C1, C2, C4, C5 and C8": "1 H at 1.08 to 1.09 Å and 2 C at 1.39 to 1.40 Å (C–C–C 120 to 121°)", "C3": "2 O at 1.21 and 1.33 Å and 1 N at 1.40 Å", "C6 and C10": "2 H at 1.09 to 1.10 Å (108 to 109° apart), 1 O at 1.44 to 1.45 Å and 1 C at 1.50 Å (O–C–C 106 to 108°)", "C7": "3 C (1 at 1.39, 1 at 1.40 and 1 at 1.50 Å)", "C9": "1 O at 1.31 Å, 1 N at 1.36 Å (O–C–N 113°) and 1 S at 1.67 Å", "C11": "3 H at 1.09 Å and 1 C at 1.50 Å", "H1, H3, H4, H5, H6, H7, H8, H9, H10, H11, H12 and H13": "1 C at 1.08 to 1.10 Å", "H2": "1 N at 1.03 Å, facing 1 S at 2.35 Å (N–H···S 166°)", "O1 and O3": "2 C at 1.31 to 1.45 Å (116 to 119° apart)", "O2": "1 C at 1.21 Å", "N": "1 H at 1.03 Å and 2 C at 1.36 and 1.40 Å (C–N–C 129°)", "S": "1 C at 1.67 Å"}, "lowest_mixture_of_other_formulas": [{"formula": "C", "share_of_atoms": 0.353}, {"formula": "H2O", "space_group": "R-3", "share_of_atoms": 0.31, "formation_energy_eV_per_atom": -1.067, "structure_is_from": "the Materials Project"}, {"formula": "(NH4)2S", "space_group": "Fm-3m", "share_of_atoms": 0.142, "formation_energy_eV_per_atom": -0.377, "structure_is_from": "OQMD"}, {"formula": "CH4", "space_group": "I-43m", "share_of_atoms": 0.129, "formation_energy_eV_per_atom": -0.258, "structure_is_from": "the Materials Project"}, {"formula": "(NH4)2S5", "space_group": "P2_1/c", "share_of_atoms": 0.065, "formation_energy_eV_per_atom": -0.3, "structure_is_from": "the Materials Project"}], "energy_above_that_mixture_meV_per_atom": 185}, "measured": ["Measured at an unlisted temperature: a = 6.608 Å, b = 7.963 Å, c = 12.369 Å, α = 87.45°, β = 80.73° and γ = 77.32° (Kang et al., Acta Crystallographica E, 2012; COD 2233640). The relaxed volume is 13.4% smaller. In the measured cell, the relaxed fractional coordinates put every atom but H within 0.21 Å of its measured place, and every H within 0.40 Å. A measured place of H is often rough, above all where it was found with X-rays, which hardly see H and put it too near the atom that it is bonded to."], "notes_on_the_results": {"notes": ["DFT reaches this structure both by itself and after a learned potential has taken the relaxation's first steps. No distortion of lower symmetry was looked for, except any that an order of spins or orbitals brings, so the crystal may be unstable against one.", "Its volume ends 13% smaller and its cell's b ends 7% shorter than in the measured structure from which it began. The calculation leaves out thermal and zero-point expansion.", "The strongest bonds, judged by their lengths, form separate C₁₁H₁₃O₃NS groups, and the shortest contact between those is H–H at 2.19 Å. Between atoms other than H it is C–C at 3.15 Å.", "No moments survive from a start with parallel spins.", "The band gap is indirect, from Γ to a point near k = (0.15, 0.34, −0.23). The least direct gap lies at Γ. Here k is in the reciprocal axes of the conventional cell."]}, "run_times": {"relaxation_and_ground_state": ["The learned potential PET-MAD, first guess at the structure, which DFT may not use (58 atoms): 30 s on 4 vCPUs (AMD EPYC).", "r²SCAN+rVV10 single point, 2 runs (58 atoms, 18 k-points, spin-polarised): 22 to 25 s each on 16 vCPUs (Intel Xeon).", "r²SCAN+rVV10 relaxation, 5 runs (58 atoms): from 8 s (12 k-points, 2 steps) to 51 s (18 k-points, 16 steps) on 16 vCPUs, summing to 1.8 min.", "r²SCAN+rVV10 single point with band energies, 2 runs (58 atoms, 18 k-points): 7 s (bands at 23 k-points) and 15 s (bands at 104 k-points) on 16 vCPUs (AMD EPYC).", "Together these used 48 vCPU-minutes."]}}